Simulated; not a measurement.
{"formula": "VCuGaAl", "space_group": "Pmmm", "property": "Bader charges", "method": {"name": "r²SCAN, with Bader's analysis of the density", "program": "our DFT code", "known_error": "In our tests on over 100 crystals, our DFT code's and VASP's mean charges of an element differed by 0.01 e in the median, and by about 0.3 e at most, in perchlorates, where our DFT code's match a calculation with all the electrons."}, "notes": ["A Bader charge is not an oxidation state: in a salt it's usually smaller, and in an alloy it also counts how the atoms share the space.", "Our own script averages the atoms' charges, and gives any maximum of the density on a bond between two like atoms of a non-metal or metalloid to those atoms.", "Electrons between the atoms, as in an electride, count as an atom's unless the density has a maximum there."], "structure": {"cell": {"a": 3.615, "b": 3.812, "c": 3.872}, "sites": [["V", "1a", 0, 0, 0], ["Cu", "1g", 0, 0.5, 0.5], ["Ga", "1f", 0.5, 0.5, 0], ["Al", "1d", 0.5, 0, 0.5]], "relaxed_in": "r²SCAN", "starting_structure": "a calculated one from the Alexandria database"}, "values": {"mean_charges_e": {"V": 0.56, "Cu": -0.84, "Ga": -0.7, "Al": 0.98}, "mean_basin_volumes_Å3": {"V": 12.0, "Cu": 15.1, "Ga": 16.4, "Al": 9.8}}, "ground_state": {"method": "r²SCAN", "program": "our DFT code", "energy_above_hull_meV_per_atom": 25, "magnetic_order": "none"}, "run_times": {"this_property": ["Our DFT code, r²SCAN single point with Bader charges (4 atoms, 3,744 k-points): 30 s on 4 vCPUs (AMD EPYC)."]}}